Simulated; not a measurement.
{"formula": "Y2PdZn", "space_group": "P4/mmm", "property": "orbital make-up of the electronic states", "method": {"name": "r²SCAN, with Löwdin's projections of the states", "program": "our DFT code", "known_error": "In our tests on 61 crystals, our DFT code and VASP agreed within 0.05 eV on a centre and 1 point on a share nine times in ten, but another choice of orbitals often changes a share by 10 to 60% of itself, and typically moves a centre by 0.1 eV, or by 0.3 for an early metal's d and 0.7 for a metal's p."}, "notes": ["Our DFT code projects the states on free atoms' orbitals, made orthogonal by Löwdin's method, and our own script averages over energy, so counts and shares are approximate.", "A shell's centre is the mean energy of the middle 80% of its filled states, over all its element's atoms, and its marks are the means around their 10% and 90% points. Its count includes its share of the bonds, so a formally empty shell has one too.", "In our tests against measurement (in arXiv:1505.05245 and arXiv:2007.11150), r²SCAN put the d states of Zn and Cd 1.6 to 3.2 eV too high.", "Energies are from the Fermi level, and states are counted down to −12 eV, or −17 for Y 4d and Zn 3d. A shell may have gaps between its marks, so its centre is a mean and needn't be a level. Weight in a distant band can pull a mark far out, and the centre too.", "Densities of states are of both spins, and are converged to about 5%, except beside narrow peaks and in dips. Those at the Fermi level are averaged over about 0.1 eV, so beside a steep edge they take in its tail.", "The rest of the states lies in shells that aren't named, such as most elements' outer s, or in no orbital, as between the atoms. Most metals' empty p shells aren't projected on, so their neighbours' counts and shares take in part of that weight.", "The d shell of Y is wide enough to take in part of the neighbours' states, so its weight in the filled states and at the Fermi level can be too high."], "caution": "The crystal's structure or ground state is in some doubt; see the notes after the results.", "values": {"filled_shells": {"Y 4d": {"electrons_per_atom": 2.2, "centre_eV": -1.99, "lower_mark_eV": -4.4, "upper_mark_eV": -0.3}, "Pd 4d": {"electrons_per_atom": 9.3, "centre_eV": -3.3, "lower_mark_eV": -3.9, "upper_mark_eV": -2.4}, "Zn 3d": {"electrons_per_atom": 9.9, "centre_eV": -7.26, "lower_mark_eV": -7.3, "upper_mark_eV": -7.2}}, "states_at_the_fermi_level_per_eV_per_atom": 0.55, "mean_states_per_eV_per_atom_in_ranges_from_the_fermi_level": {"−1.5 to 0 eV": 0.61, "−0.3 to 0 eV": 0.66, "0 to 0.3 eV": 0.55, "0 to 1.5 eV": 0.71}, "shares_at_the_fermi_level_percent": {"Y 4d": 65, "Pd 4d": 7, "Zn 3d": 1, "the rest": 27}, "states_at_the_fermi_level_per_eV_per_atom_of_its_element": {"Y 4d": 0.72, "Pd 4d": 0.15, "Zn 3d": 0.013}}, "structure": {"cell": {"a": 3.54, "c": 7.015}, "sites": [["Y", "2g", 0, 0, 0.2446], ["Pd", "1c", 0.5, 0.5, 0], ["Zn", "1d", 0.5, 0.5, 0.5]], "relaxed_in": "r²SCAN", "starting_structure": "a calculated one from the Alexandria database"}, "ground_state": {"method": "r²SCAN", "program": "our DFT code", "energy_above_hull_meV_per_atom": 11, "magnetic_order": "none"}, "notes_on_the_results": {"notes": ["Within 1.5 eV of the Fermi level the density of states, per eV and atom and averaged over about 0.1 eV, is highest (1.26) at +0.95 eV. It stays above half of that from +0.63 to +1.33 eV. Within 1.5 eV of the Fermi level it is lowest (0.45) at −0.90 eV.", "The remaining notes are on the crystal's structure and ground state.", "Learned potentials relaxed some other structures of this formula and put them higher, and DFT didn't calculate them, so one may still be lower."]}, "run_times": {"this_property": ["Our DFT code, r²SCAN single point with density of states (4 atoms, 500 k-points, 3,610-point k-mesh for the density of states): 24 s on 4 vCPUs (AMD EPYC)."]}}